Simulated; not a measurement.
{"material": "amorphous Al₆₄Na₂₆Si₁₀ oxide", "family": "silicate glasses and oxynitrides", "design": {"base": "Al", "second": "Na", "second_percent": 26, "third": "Si", "third_percent": 10, "fourth": null, "fourth_percent": 0, "nitrogen": 0}, "nominal_atomic_percent": {"Al": 27.95, "Na": 11.35, "O": 56.33, "Si": 4.37}, "method": "One cell of this glass, which learned potentials quenched from the melt and DFT then relaxed. One cell's values scatter about the glass's. Springs kept the hot anions from pairing. So fast a quench leaves more disorder than a real glass has, and the composition may really crystallise or unmix. VASP then calculated the cells in r²SCAN+rVV10 at one k-point, without spin. A cell counts as relaxed if no force is over 0.15 eV/Å. A learned potential proposes how the ions follow a strain or a field, and directions in which it slides are pinned. That can leave one cell's modulus a fifth too high. The moduli are Voigt's averages, an upper bound. Neighbours are counted within 1.32 times the cation's usual distance to its three nearest anions, and their means are over the cations. The mean bond length averages each kind of bond's median. The formation energy is from the elements' crystals and molecules, whose runs had their own cutoff and k-meshes, with no correction. The electrons' responses are plain r²SCAN's. The spectrum is of independent electrons on a finer mesh, with the empty bands raised by HSE06's shift. Tauc's line is fitted where α is 30,000 to 200,000 per cm, and no gap is given where it ends well below the cells' lowest transitions. The index is at 633 nm, from ε∞ in a finite field, with that spectrum's dispersion.", "check_against_measurements": {"summary": "Against measurements on dense films and bulk glasses of oxides and oxynitrides, this method's mean error, and its root-mean-square error in a change, were: density 1% low and 5% (45 cases); Young's modulus 18% low and 21% (29 cases); index 1% high and 3% (34 cases); dielectric constant κ 3% low and 37% (76 cases); Tauc gap 13% low and 23% (31 cases, and 1 with no value). Over amorphous materials of all sorts, they were 1% high and 2% for 50 bond lengths, and 1% high and 13% for 53 coordination numbers. No formation energy or thermal conductivity was compared.", "properties": {"density": {"bar": "met", "least_change_taken_as_resolved": "12%"}, "Young's modulus": {"bar": "missed, with an error in a change of 21% (23% among films), against a bar of 11% and 64% for predicting no change", "least_change_taken_as_resolved": "26%"}, "refractive index": {"bar": "missed, with an error in a change of 4.1% among films, against a bar of 3.5% and 19% for predicting no change", "least_change_taken_as_resolved": "7%"}, "dielectric constant κ": {"bar": "missed, with an error in a change of 37% (45% among films), against a bar of 15% and 90% for predicting no change", "least_change_taken_as_resolved": "45%"}, "Tauc gap": {"bar": "missed, with an error in a change of 23%, against a bar of 9% and 39% for predicting no change", "least_change_taken_as_resolved": "26%"}, "mean bond length": {"bar": "missed, with an error in a change of 2.7% among films, against a bar of 2% and 22% for predicting no change", "least_change_taken_as_resolved": "4%"}, "mean coordination number": {"bar": "missed, with an error in a change of 13% (15% among films), against a bar of 10% and 69% for predicting no change", "least_change_taken_as_resolved": "17%"}}}, "atoms_in_the_cell": {"Al": 27, "Na": 11, "O": 56, "Si": 5}, "density_g_per_cm3": 2.681, "youngs_modulus_gpa": 87.923, "mean_coordination": 4.535, "mean_bond_length_angstrom": 1.982, "formation_energy_ev_per_atom": -2.985, "static_dielectric_constant": 7.162, "refractive_index": 1.577, "tauc_gap_ev": 5.337, "bulk_modulus_gpa": 60.657, "shear_modulus_gpa": 34.934, "electronic_dielectric_constant": 2.451, "hse06_gap_between_levels_at_gamma_ev": 5.011, "failures": [], "structure_from_the_learned_potential": {"cubic_cell_side_angstrom": 10.801, "positions_angstrom": {"Al": [[3.951, 7.796, 0.065], [4.732, 5.113, 1.297], [1.484, 5.956, 6.133], [4.133, 3.634, 9.06], [7.791, 9.827, 10.339], [6.148, 1.626, 10.117], [0.89, 1.586, 2.004], [6.091, 0.772, 4.31], [0.701, 7.694, 2.107], [9.291, 0.009, 5.74], [0.959, 3.293, 8.668], [6.561, 7.62, 1.542], [9.767, 7.654, 5.062], [2.227, 3.694, 0.094], [0.166, 3.07, 6.038], [8.908, 2.209, 3.874], [10.419, 0.974, 8.374], [6.02, 3.721, 3.282], [9.0, 3.47, 9.683], [10.219, 5.692, 7.768], [0.919, 6.404, 10.24], [7.102, 7.067, 9.566], [7.734, 3.418, 1.2], [5.127, 6.32, 8.12], [5.352, 10.386, 1.336], [3.133, 6.042, 3.57], [9.14, 5.923, 1.129]], "Na": [[5.576, 9.38, 8.429], [3.546, 3.38, 5.34], [9.382, 10.012, 2.683], [6.753, 8.397, 5.352], [2.853, 0.27, 9.813], [9.846, 8.73, 8.029], [0.409, 4.324, 3.164], [6.836, 1.181, 7.446], [7.558, 4.723, 6.527], [3.773, 1.956, 2.416], [3.295, 9.274, 3.157]], "O": [[7.625, 2.577, 10.448], [3.886, 4.341, 10.779], [4.198, 7.011, 4.541], [7.626, 2.786, 2.82], [0.0, 6.428, 1.023], [2.89, 0.901, 5.622], [2.547, 2.76, 9.341], [5.237, 1.234, 0.743], [9.069, 4.33, 0.436], [0.952, 0.693, 0.537], [3.813, 10.552, 7.893], [10.456, 7.943, 3.493], [2.477, 7.081, 10.391], [5.146, 7.602, 6.889], [1.951, 5.289, 4.635], [5.502, 0.177, 5.881], [5.474, 10.506, 3.079], [4.026, 9.431, 0.69], [9.074, 0.585, 7.366], [4.121, 4.923, 7.92], [0.794, 4.525, 7.147], [1.041, 4.624, 9.964], [2.587, 7.108, 6.73], [0.54, 8.999, 0.938], [7.902, 8.533, 9.179], [0.665, 2.031, 7.378], [8.794, 5.47, 2.777], [2.29, 7.167, 2.541], [5.237, 7.412, 9.604], [9.445, 3.2, 5.232], [0.22, 10.33, 9.209], [6.817, 5.869, 8.365], [4.967, 6.86, 1.28], [6.75, 9.279, 0.943], [10.661, 6.689, 6.295], [8.015, 0.767, 4.601], [9.074, 9.104, 5.714], [0.139, 0.36, 5.18], [9.244, 10.383, 0.332], [1.908, 0.685, 3.188], [1.331, 2.691, 4.795], [5.332, 2.362, 4.114], [7.706, 6.753, 0.451], [8.378, 6.572, 5.193], [6.241, 4.287, 1.524], [7.039, 7.383, 3.167], [6.655, 4.935, 4.336], [10.132, 1.805, 2.718], [6.792, 0.152, 9.501], [1.764, 3.067, 1.609], [3.555, 9.271, 5.525], [10.563, 6.805, 9.014], [4.129, 4.687, 2.889], [10.35, 2.374, 9.498], [9.147, 4.405, 8.216], [5.402, 2.522, 8.848]], "Si": [[1.528, 1.066, 4.726], [3.838, 7.719, 5.931], [7.706, 6.052, 3.836], [0.049, 10.25, 0.051], [3.931, 10.655, 6.339]]}}, "structure_relaxed_by_dft": {"cubic_cell_side_angstrom": 10.771, "positions_angstrom": {"Al": [[3.939, 7.781, 0.048], [4.724, 5.111, 1.276], [1.488, 5.944, 6.124], [4.116, 3.627, 9.011], [7.768, 9.806, 10.311], [6.117, 1.626, 10.076], [0.896, 1.583, 2.001], [6.073, 0.773, 4.295], [0.697, 7.673, 2.111], [9.25, 0.007, 5.727], [0.948, 3.286, 8.644], [6.543, 7.614, 1.555], [9.735, 7.636, 5.062], [2.229, 3.68, 0.092], [0.16, 3.075, 6.023], [8.875, 2.211, 3.854], [10.386, 0.969, 8.349], [5.977, 3.72, 3.269], [8.975, 3.45, 9.657], [10.18, 5.682, 7.746], [0.906, 6.386, 10.22], [7.092, 7.037, 9.552], [7.705, 3.401, 1.193], [5.125, 6.301, 8.086], [5.327, 10.369, 1.326], [3.127, 6.016, 3.557], [9.115, 5.901, 1.144]], "Na": [[5.625, 9.34, 8.362], [3.52, 3.376, 5.328], [9.373, 9.992, 2.685], [6.727, 8.4, 5.299], [2.857, 0.249, 9.789], [9.816, 8.7, 8.007], [0.402, 4.298, 3.153], [6.801, 1.2, 7.419], [7.534, 4.676, 6.505], [3.759, 1.948, 2.432], [3.297, 9.239, 3.141]], "O": [[7.596, 2.566, 10.412], [3.884, 4.337, 10.727], [4.199, 6.982, 4.517], [7.584, 2.77, 2.81], [0.007, 6.398, 1.038], [2.882, 0.908, 5.623], [2.539, 2.751, 9.309], [5.209, 1.247, 0.738], [9.039, 4.319, 0.434], [0.969, 0.687, 0.536], [3.827, 10.503, 7.884], [10.421, 7.933, 3.493], [2.469, 7.054, 10.35], [5.16, 7.585, 6.856], [1.948, 5.27, 4.626], [5.499, 0.172, 5.864], [5.441, 10.48, 3.069], [4.006, 9.412, 0.678], [9.033, 0.599, 7.346], [4.109, 4.911, 7.863], [0.799, 4.521, 7.132], [1.034, 4.608, 9.941], [2.591, 7.098, 6.715], [0.52, 8.966, 0.939], [7.879, 8.509, 9.157], [0.657, 2.03, 7.354], [8.779, 5.44, 2.791], [2.286, 7.143, 2.532], [5.227, 7.39, 9.569], [9.407, 3.202, 5.213], [0.223, 10.293, 9.176], [6.809, 5.832, 8.356], [4.953, 6.856, 1.275], [6.732, 9.266, 0.946], [10.641, 6.687, 6.294], [7.991, 0.765, 4.582], [9.02, 9.076, 5.713], [0.131, 0.334, 5.171], [9.214, 10.375, 0.331], [1.905, 0.67, 3.182], [1.316, 2.678, 4.778], [5.306, 2.358, 4.112], [7.689, 6.743, 0.469], [8.36, 6.538, 5.21], [6.23, 4.293, 1.512], [7.03, 7.367, 3.177], [6.624, 4.915, 4.337], [10.106, 1.814, 2.704], [6.764, 0.152, 9.47], [1.779, 3.06, 1.615], [3.549, 9.248, 5.494], [10.502, 6.784, 9.011], [4.126, 4.667, 2.872], [10.326, 2.357, 9.486], [9.136, 4.369, 8.181], [5.388, 2.518, 8.797]], "Si": [[1.521, 1.052, 4.721], [3.843, 7.699, 5.906], [7.686, 6.026, 3.849], [0.049, 10.225, 0.049], [3.928, 10.624, 6.326]]}}, "run_times": ["melt and quench on the learned potential PET-MAD-S 1.6 (with VASP's single points, to correct its pressure), 6 runs (96 to 101 atoms): 6,817 to 8,461 s each on 4 vCPUs (AMD EPYC).", "r²SCAN+rVV10 relaxation in VASP, 6 runs (96 to 101 atoms): 495 to 886 s each on 16 vCPUs (AMD EPYC).", "r²SCAN response to a field in VASP, 4 runs (96 to 101 atoms): 461 to 948 s each on 16 vCPUs (AMD EPYC, Intel Xeon).", "r²SCAN+rVV10 force constants in VASP, 4 runs (96 to 101 atoms): 785 to 1,379 s each on 16 vCPUs (AMD EPYC, Intel Xeon).", "r²SCAN+rVV10 elastic constants in VASP, 6 runs (96 to 101 atoms): 1,448 to 2,076 s each on 16 vCPUs (AMD EPYC, Intel Xeon).", "HSE06 levels in VASP, 4 runs (96 to 101 atoms): 94 to 153 s each on 16 vCPUs (AMD EPYC, Intel Xeon).", "r²SCAN optical spectrum in VASP, 4 runs (96 to 101 atoms): 319 to 646 s each on 16 vCPUs (AMD EPYC, Intel Xeon)."]}